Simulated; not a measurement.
{"material": "ZrO2 with Y on 6.25% of the cation sites and Nb on 6.25% of the cation sites, as a (001) film at +2% biaxial strain", "series": ["Fluorite oxides with 2 Y on cation sites and 2 Nb on cation sites, in a cell of 32 formula units, as a (001) film at +2% strain: the host changes", "ZrO2 with 2 Y on cation sites and 2 Nb on cation sites, in a cell of 32 formula units, as a (001) film: the strain changes", "ZrO2 with 2 X on cation sites and 2 Nb on cation sites, in a cell of 32 formula units, as a (001) film at +2% strain: the element X changes"], "method": "Plane-wave PAW DFT in our DFT code, with static nuclei, in a neutral periodic cell of 32 formula units, Zr28Y2Nb2O64. Structures were searched with the learned potential PET-MAD, which also proposed the steps, and relaxed on r²SCAN+rVV10's forces at the k-point (¼, ¼, ¼). Values in r²SCAN, PBEsol and LDA are each relaxed again in that functional, on its own lattice, and HSE06's are single points on the r²SCAN+rVV10 structures. Energies, gaps and charges are taken on four k-points that include Γ, after a search for lower electronic states, which also tries spin in the main method, and in the others if the gap is narrow. A gap is between the last filled and the first empty level there, a defect's included. The smooth cutoff is centred at 570 eV, or 510 eV in HSE06. The film is a bulk cell with no surfaces, whose plane is held at this strain from the same composition's stress-free polar phase (positive is tensile). It can stretch and shear out of that plane. The polar phase's long axis is a, its polar and spacer layers alternate along b, and its polar axis is c. Space groups are those of the pure oxides. The starting state was tested for a plateau by relaxing its atoms further, towards 0.001 eV/Å, and then its cell if they moved, and any fall of over 0.5 meV per formula unit was kept. The reversed states and any minimum on a route weren't tested so. The cations are in one fixed quasi-random arrangement. Coordinations are Hoppe's effective ones, with their weighted bond lengths. The dopants' and vacancies' sites aren't searched again in the reversed state, so it can differ in energy. Uniform reversal is a climbing elastic band on which the rows of anions along c are held in step, as is the ions' net shift along a and b. The atoms are otherwise free. A barrier is its top over the starting state. That top wasn't tested for a second unstable direction, so a lower way may lie beside it. The polarisation is half the charge that a reversal moves along c, by Berry phases. Those phases, and the images' and the reversed state's energies, are at (¼, ¼, ¼). The steepest slope is the field along c at which the band's own path would run downhill throughout. Nothing is relaxed in a field, so it only estimates the intrinsic coercive field. Real films switch by nuclei and moving walls, at lower fields. The free path holds no atoms, and its barrier depends on the cell's size. It was searched with PET-MAD, on which its way between the saddles rests. The other methods have only the saddle that is highest in the main one.", "known_errors": ["The checks against measurements give mean differences, for r²SCAN+rVV10 unless another method is named. Our marks were set beforehand. A value's is in brackets, and changes between compositions or stresses have to be within 50% of their size, with 80% going the right way.", "The polarisation by the tetragonal route, against spontaneous ones inferred from Y-doped HfO2 films: 12% off on 3 values (mark 20%). This met our marks.", "That polarisation, against √3 times the remanent one of (111) HfO2 films with Ce, Y or Zr: 2.1 times as large on 5 values (mark 20%); the changes are 46% off; 2 of 2 go the right way. This missed our marks. A remanent value counts only the part of a film that is polar and switches.", "The steepest slope of a uniform reversal's energy against its polarisation, on the route where it's least, against the coercive fields along c of (111) HfO2 films with Ce, Y or Zr: 7.7 times as large on 5 values (mark 50%). This missed our marks. Films switch by nuclei and moving walls.", "Barriers have no measured values. Other dopants weren't checked, nor the effects of vacancies or strain.", "VASP's r²SCAN+rVV10 differs by 4% on 22 barriers (of 74 meV per formula unit on average).", "In undoped crystals, on 24 barriers (of 106 meV per formula unit on average), the differences from the RPA are 5% for r²SCAN+rVV10, 7% for r²SCAN, 5% for PBEsol, 9% for LDA and 12% for HSE06.", "The free path is searched twice, the second time harder, and the lower sound one is kept. ", "Our DFT code warns that the Berry phases' mesh is coarse, but 2×2×4 k-points changed 15 polarisations by 0.3% at most.", "Another quasi-random arrangement of the dopants changed 48 uniform barriers by 11% on average, and 37 meV per formula unit at most."], "doubts": ["Some of these results are doubtful; see the notes after them."], "starting_state": {"r²SCAN+rVV10": {"a_b_c_A": [5.381, 5.17, 5.036], "angles_deg": [89.8, 90.0, 90.0], "volume_per_cation_site_A3": 35.03, "by_element": {"Y": {"coordination": 6.7, "bond_A": 2.282, "bader_charge_e": 2.26}, "Zr": {"coordination": 6.5, "bond_A": 2.154, "bader_charge_e": 2.69}, "Nb": {"coordination": 5.9, "bond_A": 2.03, "bader_charge_e": 2.87}, "O": {"coordination": 3.2, "bond_A": 2.149, "bader_charge_e": -1.34}}, "mean_anion_shifts_from_fluorite_A": {"tetragonal_along_a": 0.384, "polar_along_c": 0.255, "antipolar_along_c": 0.254}, "mean_stress_in_the_plane_GPa": 7.5}, "gap_eV": {"r²SCAN+rVV10": 3.62, "HSE06": 4.71}}, "uniform_reversal": {"by the tetragonal structure": {"motion": "The threefold oxygens go back through their fluorite sites, and the same layers end polar.", "barrier_meV_per_formula_unit": {"r²SCAN+rVV10": 23.4, "PBEsol": 13.8, "LDA": 25.3, "HSE06": 18.3}, "polarisation_uC_per_cm2": {"r²SCAN+rVV10": 44.1, "r²SCAN": 40.2, "PBEsol": 45.2, "LDA": 49.5}, "reversed_state's_energy_meV_per_formula_unit": {"r²SCAN+rVV10": -3.1, "r²SCAN": -3.2, "PBEsol": -3.0, "LDA": -3.0}, "no_field": "In r²SCAN+rVV10, r²SCAN, PBEsol and LDA the band takes another way, or is too irregular for one.", "r²SCAN+rVV10": {"tetragonal_minimum": "none, so the band may pass by other structures", "note": "A structure on the way lies below both polar states, so they're only metastable against it.", "anions'_mean_travel_against_the_cations_A": 0.51, "effective_charge_of_an_anion_over_that_travel_e": -1.89, "images": {"charge_switched_uC_per_cm2": [0.0, 2.4, 6.6, 11.2, 15.8, 18.1, 19.4, 17.0, 21.0, 26.1, 31.0, 35.9, 40.2, 42.6, 42.9, 43.6, 44.1, 43.7, 43.7, 43.6, 45.0, 62.3, 65.6, 64.7, 72.9, 81.2, 88.1], "energy_meV_per_formula_unit": [0.0, 2.0, 7.4, 13.3, 16.1, 12.8, 7.3, 5.5, 4.8, 0.7, -10.1, -29.5, -49.9, -55.1, -44.2, -21.9, 2.6, 14.3, 14.5, 15.1, -56.3, 20.2, 21.3, 23.3, 14.4, 1.9, -3.1], "largest_force_left_eV_per_A": 0.08}}, "top": {"r²SCAN+rVV10": {"a_b_c_A": [5.381, 5.17, 5.057], "angles_deg": [90.1, 90.3, 90.0], "volume_per_cation_site_A3": 35.18, "by_element": {"Y": {"coordination": 6.8, "bond_A": 2.293, "bader_charge_e": 2.27}, "Zr": {"coordination": 5.9, "bond_A": 2.131, "bader_charge_e": 2.69}, "Nb": {"coordination": 4.9, "bond_A": 1.967, "bader_charge_e": 2.86}, "O": {"coordination": 2.9, "bond_A": 2.124, "bader_charge_e": -1.34}}, "mean_anion_shifts_from_fluorite_A": {"tetragonal_along_a": 0.357, "polar_along_c": -0.114, "antipolar_along_c": -0.121}, "mean_stress_in_the_plane_GPa": 5.9}, "gap_eV": {"r²SCAN+rVV10": 3.81, "HSE06": 4.91}}}, "with the layers changing roles": {"motion": "The spacer layers turn polar as the polar ones turn into spacers. Halfway is the Pbcn structure, or the tetragonal one where the antipolar shift vanishes.", "barrier_meV_per_formula_unit": {"r²SCAN+rVV10": 12.6, "r²SCAN": 6.5, "PBEsol": 11.4, "LDA": 22.7, "HSE06": 2.2}, "HSE06_along_the_band": {"about": "The r²SCAN+rVV10 top is image 3, where the start is 0. HSE06 was run on each inner image whose r²SCAN+rVV10 energy over the start is positive and exceeds 80% of HSE06's at that top, and its highest counts as its top. Its own path wasn't relaxed.", "energy_by_image_meV_per_formula_unit": {"1": -1.3, "2": -0.2, "3": -1.7, "4": -1.8, "5": -13.5, "6": -24.7, "18": -11.6, "19": -0.8, "20": 2.2, "21": -0.4}}, "polarisation_uC_per_cm2": {"r²SCAN+rVV10": 44.2, "r²SCAN": 40.5, "PBEsol": 45.3, "LDA": 49.6}, "steepest_slope_as_a_field_there_and_back_MV_per_cm": {"r²SCAN+rVV10": [19.2, 26.2], "r²SCAN": [20.7, 23.8], "PBEsol": [22.6, 25.8], "LDA": [23.0, 27.6]}, "reversed_state's_energy_meV_per_formula_unit": {"r²SCAN+rVV10": -1.6, "r²SCAN": -1.5, "PBEsol": -1.6, "LDA": -1.5}, "antipolar_shift_near_halfway_A": {"r²SCAN+rVV10": 0.25, "r²SCAN": 0.25, "PBEsol": 0.25, "LDA": 0.24}, "r²SCAN+rVV10": {"note": "A structure on the way lies below both polar states, so they're only metastable against it.", "anions'_mean_travel_against_the_cations_A": 0.511, "effective_charge_of_an_anion_over_that_travel_e": -1.89, "images": {"charge_switched_uC_per_cm2": [0.0, 4.7, 9.1, 12.3, 12.4, 23.3, 28.6, 33.6, 37.5, 39.8, 41.4, 43.0, 44.5, 48.5, 53.5, 58.9, 63.5, 65.9, 69.1, 73.7, 76.5, 83.9, 88.3], "energy_meV_per_formula_unit": [0.0, 3.9, 10.4, 12.6, 12.6, 9.1, 1.2, -13.1, -29.1, -41.2, -52.0, -52.2, -45.0, -29.8, -16.8, -11.8, -12.5, -8.5, 1.7, 9.9, 11.1, 2.9, -1.6], "largest_force_left_eV_per_A": 0.08}}, "top": {"r²SCAN+rVV10": {"a_b_c_A": [5.381, 5.17, 5.078], "angles_deg": [89.8, 92.5, 90.0], "volume_per_cation_site_A3": 35.29, "by_element": {"Y": {"coordination": 6.8, "bond_A": 2.276, "bader_charge_e": 2.26}, "Zr": {"coordination": 6.2, "bond_A": 2.134, "bader_charge_e": 2.69}, "Nb": {"coordination": 5.3, "bond_A": 1.987, "bader_charge_e": 2.86}, "O": {"coordination": 3.1, "bond_A": 2.13, "bader_charge_e": -1.34}}, "mean_anion_shifts_from_fluorite_A": {"tetragonal_along_a": 0.403, "polar_along_c": 0.187, "antipolar_along_c": 0.248}, "mean_stress_in_the_plane_GPa": 4.3}, "gap_eV": {"r²SCAN+rVV10": 3.69, "HSE06": 4.79}}}, "across the cation planes": {"motion": "The threefold oxygens go on through a plane of cations, by the Pbcm structure. That moves charge the opposite way to the other two routes.", "barrier_meV_per_formula_unit": {"r²SCAN+rVV10": 135.0, "r²SCAN": 155.4, "PBEsol": 138.0, "LDA": 124.4, "HSE06": 178.3}, "polarisation_uC_per_cm2": {"r²SCAN+rVV10": 71.0, "r²SCAN": 74.3, "PBEsol": 70.4, "LDA": 68.0}, "steepest_slope_as_a_field_there_and_back_MV_per_cm": {"r²SCAN+rVV10": [13.4, 13.3], "r²SCAN": [14.6, 14.5], "PBEsol": [14.1, 14.1], "LDA": [13.4, 13.4]}, "reversed_state's_energy_meV_per_formula_unit": {"r²SCAN+rVV10": 0.6, "r²SCAN": 0.7, "PBEsol": 0.4, "LDA": 0.2}, "r²SCAN+rVV10": {"anions'_mean_travel_against_the_cations_A": 0.749, "effective_charge_of_an_anion_over_that_travel_e": -2.07, "images": {"charge_switched_uC_per_cm2": [0.0, 8.7, 19.7, 34.3, 51.8, 70.9, 90.0, 107.4, 122.0, 133.3, 142.0], "energy_meV_per_formula_unit": [0.0, 7.6, 33.1, 75.5, 117.4, 134.8, 117.7, 76.7, 34.2, 8.1, 0.6], "largest_force_left_eV_per_A": 0.03}}, "top": {"r²SCAN+rVV10": {"a_b_c_A": [5.381, 5.17, 4.867], "angles_deg": [90.1, 90.0, 90.0], "volume_per_cation_site_A3": 33.85, "by_element": {"Y": {"coordination": 6.9, "bond_A": 2.304, "bader_charge_e": 2.25}, "Zr": {"coordination": 6.4, "bond_A": 2.162, "bader_charge_e": 2.68}, "Nb": {"coordination": 5.8, "bond_A": 2.015, "bader_charge_e": 2.85}, "O": {"coordination": 3.1, "bond_A": 2.145, "bader_charge_e": -1.33}}, "mean_anion_shifts_from_fluorite_A": {"tetragonal_along_a": 0.371, "polar_along_c": 0.607, "antipolar_along_c": 0.607}, "mean_stress_in_the_plane_GPa": 9.5}, "gap_eV": {"r²SCAN+rVV10": 3.34, "HSE06": 4.44}}}}, "easiest_uniform_route": {"r²SCAN+rVV10": "with the layers changing roles", "PBEsol": "with the layers changing roles", "LDA": "with the layers changing roles", "HSE06": "with the layers changing roles"}, "lowest_free_path_found": {"search": "PET-MAD relaxed 14 paths, towards 3 reversed states. The one that was kept, by its r²SCAN+rVV10 top, began as the route with the layers changing roles, taken as a moving front. It has 2 high summits in PET-MAD, of which r²SCAN+rVV10 refined 1.", "barrier_meV_per_formula_unit": {"r²SCAN+rVV10": 11.5, "r²SCAN": 3.6, "PBEsol": 10.3, "LDA": 21.2}, "note": "Its rows of oxygen are in step at its top, as at a saddle of uniform reversal, though a single atom can lead the motion there.", "PET-MAD": {"deepest_well_on_the_way_under_both_polar_states_meV_per_formula_unit": 65}, "r²SCAN+rVV10": {"barrier_eV_per_cell": 0.37, "rows_of_oxygen_at_the_top": {"under a fifth of the way": 14, "on their way": 2, "over four fifths of the way": 0}}, "top": {"r²SCAN+rVV10": {"a_b_c_A": [5.381, 5.17, 5.081], "angles_deg": [89.7, 92.7, 90.0], "volume_per_cation_site_A3": 35.3, "by_element": {"Y": {"coordination": 6.8, "bond_A": 2.278, "bader_charge_e": 2.26}, "Zr": {"coordination": 6.2, "bond_A": 2.134, "bader_charge_e": 2.69}, "Nb": {"coordination": 5.2, "bond_A": 1.982, "bader_charge_e": 2.87}, "O": {"coordination": 3.1, "bond_A": 2.13, "bader_charge_e": -1.34}}, "mean_anion_shifts_from_fluorite_A": {"tetragonal_along_a": 0.403, "polar_along_c": 0.182, "antipolar_along_c": 0.245}, "mean_stress_in_the_plane_GPa": 4.3}, "gap_eV": {"r²SCAN+rVV10": 3.71, "HSE06": 4.81}}}, "changes": {"from": "ZrO2 with Y on 6.25% of the cation sites and Nb on 6.25% of the cation sites, as a (001) film at 0% biaxial strain", "the barrier to uniform reversal by the tetragonal structure, in meV per formula unit": {"r²SCAN+rVV10": -9.1, "PBEsol": -18.9, "LDA": -5.7, "HSE06": -11.0, "methods_agree_on_the_sign": "yes among these, but there is no value in r²SCAN"}, "the barrier to uniform reversal with the layers changing roles, in meV per formula unit": "Not compared, as the two cases' bands pass by different structures halfway.", "the barrier to uniform reversal across the cation planes, in meV per formula unit": {"r²SCAN+rVV10": 9.4, "r²SCAN": 16.6, "PBEsol": 7.4, "LDA": -2.8, "HSE06": 19.0, "methods_agree_on_the_sign": "no"}, "the barrier on the lowest free path found, in meV per formula unit": {"r²SCAN+rVV10": -16.9, "r²SCAN": -23.2, "PBEsol": -18.7, "LDA": -5.8, "methods_agree_on_the_sign": "yes", "note": "The two paths differ in kind, as only one has its rows in step at its top."}, "the polarisation that reverses by the tetragonal structure, in μC/cm²": {"r²SCAN+rVV10": -8.8, "r²SCAN": -10.5, "PBEsol": -8.5, "LDA": -6.5, "methods_agree_on_the_sign": "yes"}, "the polarisation that reverses across the cation planes, in μC/cm²": {"r²SCAN+rVV10": 4.2, "r²SCAN": 5.9, "PBEsol": 3.8, "LDA": 1.8, "methods_agree_on_the_sign": "yes"}}, "r²SCAN+rVV10_structure_at_the_top_with_the_layers_changing_roles": {"cell_A": [[10.762, 0.0, 0.0], [0.0, 10.341, 0.0], [-0.451, 0.033, 10.146]], "fractional_positions": {"Y": "0.0103 0.0103 0.9980; 0.5102 0.5037 0.4981", "Zr": "0.0208 0.0125 0.5068; 0.9817 0.2432 0.2525; 0.9880 0.2586 0.7645; 0.0179 0.5137 0.0052; 0.0092 0.5095 0.4981; 0.9851 0.7609 0.2684; 0.9796 0.7437 0.7513; 0.2317 0.0077 0.2487; 0.2375 0.9914 0.7627; 0.2596 0.2396 0.9939; 0.2726 0.2320 0.5018; 0.2322 0.5064 0.7531; 0.2731 0.7388 0.0063; 0.2599 0.7404 0.4968; 0.5121 0.0129 0.9971; 0.5195 0.0088 0.5019; 0.4863 0.2428 0.2528; 0.4834 0.2563 0.7637; 0.5188 0.5138 0.0049; 0.4918 0.7615 0.2637; 0.7339 0.0119 0.2491; 0.7421 0.9901 0.7697; 0.7613 0.2447 0.9982; 0.7708 0.2345 0.5083; 0.7347 0.4930 0.2639; 0.7336 0.5053 0.7500; 0.7720 0.7406 0.0061; 0.7592 0.7387 0.4962", "Nb": "0.2299 0.4900 0.2644; 0.4814 0.7437 0.7509", "O": "0.1401 0.1494 0.1282; 0.1128 0.1419 0.3767; 0.1680 0.1158 0.6192; 0.1188 0.1452 0.8681; 0.0653 0.4089 0.1827; 0.1755 0.4019 0.4213; 0.0695 0.4041 0.6666; 0.1697 0.4013 0.9161; 0.1751 0.6124 0.1260; 0.1065 0.6350 0.3727; 0.1412 0.6368 0.6234; 0.1084 0.6430 0.8788; 0.0730 0.9023 0.1780; 0.1720 0.8971 0.4182; 0.0670 0.9005 0.6773; 0.1804 0.8968 0.9264; 0.3868 0.1200 0.1224; 0.3635 0.0957 0.3765; 0.4164 0.1272 0.6210; 0.3612 0.1106 0.8733; 0.3109 0.3617 0.1711; 0.4168 0.3340 0.4117; 0.3188 0.3528 0.6699; 0.4211 0.3492 0.9301; 0.4246 0.6401 0.1194; 0.3463 0.6063 0.3659; 0.3918 0.6219 0.6343; 0.3600 0.6084 0.8786; 0.3219 0.8547 0.1708; 0.4244 0.8410 0.4314; 0.3189 0.8438 0.6691; 0.4258 0.8487 0.9057; 0.6359 0.1437 0.1228; 0.6111 0.1376 0.3750; 0.6677 0.1071 0.6200; 0.6084 0.1386 0.8726; 0.5628 0.4036 0.1762; 0.6774 0.3905 0.4231; 0.5749 0.3964 0.6779; 0.6721 0.4052 0.9208; 0.6697 0.6165 0.1154; 0.6143 0.6402 0.3674; 0.6417 0.6407 0.6275; 0.6018 0.6507 0.8714; 0.5671 0.9112 0.1693; 0.6677 0.8965 0.4134; 0.5620 0.8879 0.6801; 0.6729 0.9061 0.9354; 0.8800 0.1165 0.1302; 0.8623 0.1073 0.3793; 0.9190 0.1304 0.6241; 0.8553 0.1216 0.8695; 0.8193 0.3506 0.1679; 0.9248 0.3491 0.4178; 0.8199 0.3496 0.6745; 0.9258 0.3501 0.9313; 0.9222 0.6392 0.1194; 0.8594 0.6111 0.3732; 0.8894 0.6097 0.6241; 0.8582 0.6057 0.8780; 0.8173 0.8512 0.1778; 0.9232 0.8482 0.4348; 0.8131 0.8448 0.6662; 0.9083 0.8501 0.9037"}}, "notes_on_the_results": {"doubts": ["In r²SCAN+rVV10 the band by the tetragonal structure passes through a structure 53 meV per formula unit below both polar states. The barrier that is given counts from the start, and the climb out of that structure is larger.", "In r²SCAN the band by the tetragonal structure falls into another phase, and has its top between two forms of that, so its top (8.6 meV per formula unit) isn't counted as this route's barrier.", "In r²SCAN+rVV10 the band by the tetragonal structure turns sharply at its highest image, which thus wasn't climbing when the band ended. So that barrier is only that image's height, and may be no saddle's.", "In r²SCAN+rVV10 the band with the layers changing roles passes through a structure 51 meV per formula unit below both polar states. The barrier that is given counts from the start, and the climb out of that structure is larger.", "In PET-MAD the free path passes through a structure 65 meV per formula unit below both polar states. The barrier that is given counts from the start, and the climb out of that structure is larger.", "The structure found as the free path's top lies no higher than an end of its path in HSE06 (-3.3 meV per formula unit), so it's no top there, and isn't given as a barrier."]}, "run_times": ["tighter r²SCAN+rVV10 relaxations of the phases in our DFT code, 5 runs (96 atoms): 42 to 72 s each on 8 vCPUs (AMD EPYC, Intel Xeon).", "one route's r²SCAN+rVV10 relaxations and elastic bands in our DFT code, with starts and steps from PET-MAD, 3 runs (96 atoms): 895 to 6,137 s each on 8 vCPUs (Intel Xeon).", "a search for paths with PET-MAD, and its r²SCAN+rVV10 saddles in our DFT code, 2 runs (96 atoms): 1,418 to 3,736 s each on 16 vCPUs (AMD EPYC, Intel Xeon).", "r²SCAN+rVV10 single points in our DFT code, with a search for lower electronic states and Bader charges (96 atoms): 1,530 s on 8 vCPUs (AMD EPYC).", "the phases, bands and saddle relaxed again in r²SCAN, in our DFT code, with steps from PET-MAD (96 atoms): 6,865 s on 8 vCPUs (AMD EPYC).", "tighter r²SCAN relaxations of the phases in our DFT code (96 atoms): 237 s on 8 vCPUs (AMD EPYC).", "r²SCAN single points in our DFT code, with a search for lower electronic states (96 atoms): 760 s on 8 vCPUs (AMD EPYC 9755).", "the phases, bands and saddle relaxed again in PBEsol, in our DFT code, with steps from PET-MAD (96 atoms): 4,903 s on 8 vCPUs (AMD EPYC).", "tighter PBEsol relaxations of the phases in our DFT code (96 atoms): 138 s on 8 vCPUs (AMD EPYC).", "PBEsol single points in our DFT code, with a search for lower electronic states (96 atoms): 127 s on 8 vCPUs (AMD EPYC 9755).", "the phases, bands and saddle relaxed again in LDA, in our DFT code, with steps from PET-MAD (96 atoms): 5,049 s on 8 vCPUs (AMD EPYC).", "tighter LDA relaxations of the phases in our DFT code (96 atoms): 116 s on 8 vCPUs (AMD EPYC).", "LDA single points in our DFT code, with a search for lower electronic states (96 atoms): 158 s on 8 vCPUs (AMD EPYC).", "HSE06 single points in our DFT code, with a search for lower electronic states, 2 runs (96 atoms): 57 to 71 s each on one H100.", "r²SCAN+rVV10 single points in our DFT code, with a search for lower electronic states and Berry phases (96 atoms): 3,879 s on 8 vCPUs (AMD EPYC).", "r²SCAN single points in our DFT code, with a search for lower electronic states and Berry phases (96 atoms): 3,187 s on 8 vCPUs (AMD EPYC 9755).", "PBEsol single points in our DFT code, with a search for lower electronic states and Berry phases (96 atoms): 793 s on 8 vCPUs (AMD EPYC 9755).", "LDA single points in our DFT code, with a search for lower electronic states and Berry phases (96 atoms): 656 s on 8 vCPUs (AMD EPYC)."]}